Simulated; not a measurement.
{"formula": "PrPt2", "space_group": "Fd-3m", "property": "relaxed structure and ground state", "method": {"name": "PBEsol", "program": "our DFT code", "in_general": "The crystal is relaxed with density functional theory in our DFT code, a plane-wave PAW code, using PBEsol, a GGA functional, with spin. DFT starts from a learned potential's guess (PET-MAD or PET-OMat) where that lies near the starting structure, and from the starting structure too where the guess goes far. A few collinear magnetic orders are tried wherever a moment survives, and the relaxation keeps the starting symmetry unless such an order lowers it. All this is at 0 K, for perfectly ordered crystals, without zero-point energy, spin–orbit coupling, a Hubbard U or long-range dispersion forces.", "caveats": ["Holding 4f in the core can leave false steps in formation energy against La and Lu, which keep it in the valence. We haven't measured them in PBEsol. A frozen 4f shell overstates the lanthanides' contraction. In our r²SCAN tests against measured cells, insulators' volumes were typically 2% too large with Pr or Nd and 1 to 2% too small with Dy to Tm, against 0.5% too large with Y, La or Lu.", "Our PAW files hold the 4f electrons of Pr in the core, as those of a trivalent ion, so its 4f moments and levels are left out unless a method treats that shell by name."]}, "notes": ["Pr is calculated as trivalent, with its 4f electrons held in the core, so their moment and levels are left out. Its PAW file is pslibrary's, regenerated by Quantum ESPRESSO 7.5's atomic code with an added f projector that was set by agreement with VASP.", "Holding 4f in the core can leave false steps in formation energy against La and Lu, which keep it in the valence. We haven't measured them in PBEsol. A frozen 4f shell overstates the lanthanides' contraction. In our r²SCAN tests against measured cells, insulators' volumes were typically 2% too large with Pr or Nd and 1 to 2% too small with Dy to Tm, against 0.5% too large with Y, La or Lu."], "values": {"volume_Å3_per_atom": 19.23, "density_g_per_cm3": 15.29, "formation_energy_eV_per_atom": -1.015, "band_gap_eV": 0.0, "magnetic_order_without_4f_moments": "none"}, "structure": {"origin_choice": 2, "cell": {"a": 7.728}, "sites": [["Pr", "8a", 0.125, 0.125, 0.125], ["Pt", "16d", 0.5, 0.5, 0.5]], "relaxed_in": "PBEsol", "starting_structure": "a measured one from the Crystallography Open Database", "before_relaxation": {"space_group": "Fd-3m", "origin_choice": 2, "cell": {"a": 7.709}, "sites": [["Pr", "8a", 0.125, 0.125, 0.125], ["Pt", "16d", 0.5, 0.5, 0.5]]}}, "measured": ["Measured at an unlisted temperature: a = 7.709 Å (Cryst. Electr. Field Eff. f-Electron Magn., Proc. 4th Int. Conf. 1981, 13, 1982; COD 1538203). The relaxed volume is 0.7% larger."], "notes_on_the_results": {"notes": ["Relaxed PrPt₂: space group Fd-3m, 6 atoms in the primitive cell, 19.23 Å³ per atom, 15.29 g/cm³", "Neighbours: Pr has 12 Pt at 3.20 Å and 4 Pr at 3.35 Å. Pt has 6 Pt at 2.73 Å and 6 Pr at 3.20 Å [icosahedron].", "Formation energy: −1.015 eV per atom, from double hcp Pr (space group P6_3/mmc) and fcc Pt (space group Fm-3m).", "Magnetism: no moments. No lower state came from starting with parallel spins. Pr's 4f moment is left out, since its 4f electrons are held in the core.", "Band gap (PBEsol): none, so it is a metal. Its electrons could fill whole bands, but these overlap the next by at least 0.72 eV. The density of states at the Fermi level, averaged over about 0.1 eV, is 0.30 per eV per atom."]}, "run_times": {"this_calculation": ["The learned potential PET-OMat, first guess at the structure, which DFT may not use (6 atoms): 7 s on 4 vCPUs (Intel Xeon).", "Our DFT code, PBEsol single point, 5 runs (6 atoms): from 2 s (7×7×7 k-mesh, light settings) to 4 s (7×7×7 k-mesh, spin-polarised, light settings) on 4 vCPUs (AMD EPYC), summing to 15 s.", "Our DFT code, PBEsol relaxation (6 atoms, 7×7×7 k-mesh, 5 steps): 7 s on 4 vCPUs (AMD EPYC).", "Our DFT code, PBEsol single point with band energies (6 atoms, 7×7×7 k-mesh, bands at 72 k-points): 4 s on 4 vCPUs (AMD EPYC).", "Together these used 2.2 vCPU-minutes."]}}